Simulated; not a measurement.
{"formula": "Ag4BiF7", "space_group": "C2/m", "property": "spin–orbit splittings at the band edges", "method": {"name": "r²SCAN with spin–orbit coupling", "program": "dft", "known_error": "In our tests on 11 semiconductors with no atom heavier than tellurium, r²SCAN's split-off energies were typically 5% under the measured ones (in Carrier and Wei, arXiv:cond-mat/0403409), while its gaps are usually too narrow, and its spin splittings have had only one test against measurement (Sakano et al., arXiv:1205.3005)."}, "notes": ["The bands, and so the gap, were made self-consistent with spin–orbit coupling, with no atom moved.", "The crystal has an inversion, which with time reversal keeps every level twofold, so no band's spins are split.", "Coordinates of k are in the reciprocal axes of the conventional cell.", "The remaining notes are on the crystal's structure and ground state.", "r²SCAN+rVV10 puts Cu's and Ag's filled d levels too high, so such a compound's gap is typically 1 to 2 eV too narrow, and can close."], "caution": "The crystal's structure or ground state is in some doubt; see the notes after the results.", "values": {"r²SCAN_gap_without_the_coupling_eV": 1.34, "r²SCAN_gap_with_the_coupling_eV": 1.31, "valence_top_at": "near k = (0.96, 0.29, −0.5)", "conduction_bottom_at": "Γ", "valence_spin_splitting_meV": 0, "valence_spin_splitting_coefficient_α_eV_Å": 0, "conduction_spin_splitting_meV": 0, "conduction_spin_splitting_coefficient_α_eV_Å": 0}, "structure": {"cell": {"a": 15.669, "b": 4.375, "c": 5.393, "beta": 99.38}, "sites": [["Ag", "4i", 0.2777, 0, 0.7978], ["Ag", "4i", 0.4029, 0, 0.4409], ["Bi", "2a", 0, 0, 0], ["F", "2b", 0, 0.5, 0], ["F", "4i", 0.0744, 0, 0.3921], ["F", "4i", 0.1284, 0, 0.876], ["F", "4i", 0.2583, 0, 0.2937]], "relaxed_in": "r²SCAN+rVV10", "starting_structure": "a calculated one from the Alexandria database"}, "ground_state": {"method": "r²SCAN+rVV10", "program": "dft", "energy_above_hull_meV_per_atom": 152, "magnetic_order": "none"}, "notes_on_the_results": {"notes": ["Without the coupling, neither edge is a threefold level that lies clear of the other bands, so no split-off energy is given.", "The remaining notes are on the crystal's structure and ground state.", "The crystal's relaxation moved far from the starting structure.", "The crystal's strongest bonds, judged by their lengths, formed layers before its relaxation, and now form a three-dimensional network."]}, "run_times": {"this_property": ["r²SCAN single point, 2 runs (12 atoms): 8 s (64 k-points) and 16 s (240 k-points) on 4 vCPUs.", "r²SCAN single point with band energies (12 atoms, 64 k-points, bands at 87 k-points): 8 s on 16 vCPUs (AMD EPYC).", "r²SCAN single point with band energies, 2 runs (12 atoms, 64 k-points): 10 s (bands at 15 k-points) and 13 s (bands at 29 k-points) on 4 vCPUs (Intel Xeon).", "r²SCAN+SOC single point with band energies (12 atoms, 64 k-points, with a search for the band edges over many further k-points): 16 s on 16 vCPUs (AMD EPYC).", "Together these used 9.5 vCPU-minutes."]}}